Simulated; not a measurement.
{"title": "The resistivity that dilute V adds to Rh", "method": "Plane-wave PAW DFT in our DFT code, at 570 eV with a Fermi–Dirac smearing of 0.1 eV. In a small cell of 64 sites, r²SCAN relaxed each defect from one or more shaken starts with no symmetry, and the lowest end was searched for lower electronic and magnetic states in each functional but LAK, which is run without spin, and only where r²SCAN finds no moment. A moment that gains under 0.01 eV is dropped. That form, and up to two within 0.2 eV of it, were then relaxed with their symmetry held in a large cell of 216 sites at the crystal's own lattice, which chose between them. The resistivity is that of a lone defect in the infinite metal, to all orders in the large cell's self-consistent potential (on 4×4×4 k-points), and is averaged over its equivalent sites and orientations. One at.% is one defect for each 100 of the crystal's atoms. PBEsol, RPBE and LAK take the same structure, scaled to their own volume of the crystal. It's the cold, dilute limit, with no phonons, clusters or Kondo effect, and with no spin–orbit coupling unless that is named.", "our tests": "In our r²SCAN tests on about ten symmetric defects in six good metals, a denser mesh or a smearing of 0.04 eV changed the resistivity by at most 2%, and a cell of half the size by at most 4% (or 5% for one very weak scatterer). On 28 impurities' places, about twice as many fresh starts of the same kinds found nothing lower by more than about 0.01 eV, but other kinds of start often did. The functionals' spread is no bound on the error. Where H, B, C, N, O, F, P, S, Cl or Ar stands for a host atom, it was also searched from farther off that site. That found a lower form or pair at about one site in five, as their records say. Other guests had that search only in a few roomy hosts. About 600 of the searched sites also had a wider search in VASP, which led to a still lower form or pair at about 4% of them, so some of the rest probably have one too.", "lab check": "This method passed its lab check on elemental metals. The main method differed from the measured residual resistivities of 67 solutes and vacancies, in 12 elemental metals, by 30% on average, where our limit for passing is 35%. The 6 vacancies were off by a factor of 1.6 on average (5 too high), and the 12 solutes in cobalt by a factor of 1.6 on average (11 too low). The worst was a magnetic solute, too low by a factor of 4.9 in r²SCAN, but within a quarter in three other functionals. The main method differed from 6 less certain values, among them Ru's only two, by a factor of 2.3 on average. We found no measurement for Rh, Ir or a compound.", "host": {"formula": "Rh", "structure": "fcc", "space group": "Fm-3m (225)", "a, b and c in r²SCAN, Å": [3.802, 3.802, 3.802]}, "defects": [{"defect": "V on the Rh site", "the added resistivity in the dilute limit, in µΩ·cm per at.%, as a mean over directions": {"r²SCAN": 2.28, "PBEsol": 2.18, "RPBE": 2.26, "LAK": 2.47}, "the methods' range, as % of their mean": 13, "that resistivity from the small cell, in r²SCAN": {"relaxed": 2.23, "with the host's atoms left on their sites": 2.14}, "the relaxed defect, in r²SCAN": {"nearest atoms' distances from it, Å (and those of their sites in the perfect crystal)": ["12 Rh at 2.65 (2.69)"], "largest move of a host atom, Å": 0.03, "swelling of the crystal at a fixed number of sites, Å³, from the stress": -1.0, "Bader charge, e": 1.3}, "search": {"starts": 1}}], "series": ["The resistivity of V in place of an atom in conductors for wiring", "The resistivity of foreign atoms on the Rh site of Rh"], "structures, in r²SCAN": {"crystal": {"primitive vectors, Å": [[0.0, 1.9011, 1.9011], [1.9011, 0.0, 1.9011], [1.9011, 1.9011, 0.0]], "atoms, Å": ["Rh 0 0 0"], "supercell, in primitive vectors": [[6, 0, 0], [0, 6, 0], [0, 0, 6]]}, "V on the Rh site": {"place in the crystal, Å": [0.0, 0.0, 0.0], "nearest atoms, from there": ["V 0 0 0", "Rh 1.877 1.877 0", "Rh -1.877 -1.877 0", "Rh 1.877 0 1.877", "Rh 0 -1.877 1.877", "Rh -1.877 0 -1.877", "Rh 0 1.877 -1.877", "Rh 0 1.877 1.877", "Rh -1.877 0 1.877", "Rh -1.877 1.877 0", "Rh 0 -1.877 -1.877", "Rh 1.877 0 -1.877", "Rh 1.877 -1.877 0", "Rh 0 0 3.799", "Rh 0 3.799 0", "Rh -3.799 0 0", "Rh 3.799 0 0", "Rh 0 -3.799 0", "Rh 0 0 -3.799"]}}, "run_times": ["r²SCAN relaxation of the perfect crystal in our DFT code (1 atoms): 4 s on 8 vCPUs (AMD EPYC).", "r²SCAN relaxations from several starts, without symmetry, in our DFT code (64 atoms): 1,177 s on 16 vCPUs (AMD EPYC).", "r²SCAN search for lower electronic states in our DFT code (64 atoms): 883 s on 16 vCPUs (AMD EPYC).", "PBEsol stresses of the perfect crystal, for its volume, in our DFT code (1 atoms): 6 s on 8 vCPUs (AMD EPYC).", "PBEsol search for lower electronic states in our DFT code (64 atoms): 133 s on 16 vCPUs (AMD EPYC).", "RPBE stresses of the perfect crystal, for its volume, in our DFT code (1 atoms): 6 s on 8 vCPUs (AMD EPYC).", "RPBE search for lower electronic states in our DFT code (64 atoms): 126 s on 16 vCPUs (AMD EPYC).", "r²SCAN relaxation in our DFT code (216 atoms): 93 s on 16 vCPUs (AMD EPYC).", "r²SCAN residual resistivity in our DFT code, 3 runs (64 to 216 atoms): 63 to 299 s each on 16 vCPUs (AMD EPYC).", "PBEsol residual resistivity in our DFT code (216 atoms): 259 s on 16 vCPUs (AMD EPYC).", "RPBE residual resistivity in our DFT code (216 atoms): 379 s on 16 vCPUs (AMD EPYC).", "LAK stresses of the perfect crystal, for its volume, in our DFT code (1 atoms): 7 s on 8 vCPUs (AMD EPYC).", "LAK residual resistivity in our DFT code (216 atoms): 325 s on 16 vCPUs (AMD EPYC).", "r²SCAN single point on the perfect supercell in our DFT code, 2 runs (64 to 216 atoms): 8 to 53 s each on 16 vCPUs (AMD EPYC).", "PBEsol single point on the perfect supercell in our DFT code (216 atoms): 42 s on 16 vCPUs (AMD EPYC).", "RPBE single point on the perfect supercell in our DFT code (216 atoms): 40 s on 16 vCPUs (AMD EPYC).", "r²SCAN stresses of the perfect crystal, for its volume, in our DFT code (1 atoms): 9 s on 8 vCPUs (AMD EPYC)."]}